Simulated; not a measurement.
{"formula": "BaBiNbO6", "space_group": "P-31c", "property": "relaxed structure and formation energy", "method": {"name": "r²SCAN", "program": "dft", "known_error": "On oxides and halides in our tests, it missed measured formation enthalpies by 0.07 eV per atom and volumes by 1% on average. Its competing phases and elements may have used any of our builds. Put on one zero, their energies agreed within 0.13 meV per atom in nine of ten, but about one magnetic run in fifty ended in another state."}, "notes": ["A learned potential took the relaxation's first steps, and DFT finished it. No distortion of lower symmetry was looked for, except any that an order of spins or orbitals brings, so the crystal may be unstable against one.", "The values with spin–orbit coupling rest on a further run, with no atom moved. All the others leave it out. In our tests on four compounds of Pb, formation energies lay 0.12 eV per atom below measured enthalpies on average without the coupling, and 0.03 below with it.", "The hull is built from a list of measured and predicted phases of these elements, in the same method. Most of those were relaxed by a learned potential and then loosely by DFT, which in a few left the potential's cell as it was.", "In our tests the cohesive energies of 22 transition metals missed by 0.4 eV per atom on average, and a compound carries its elements' errors in proportion.", "Without spin–orbit coupling, which lowers free atoms of Tl, Pb, Bi and Po, the cohesive energy is too high.", "The formation energy is relative to bcc Ba, rhombohedral Bi, bcc Nb and O₂ molecules.", "Our list of phases has no other structure of this formula, so none was compared.", "The gap in r²SCAN is typically 20 to 30% too narrow, by our tests."], "structure": {"cell": {"a": 5.521, "c": 11.337}, "sites": [["Ba", "2b", 0, 0, 0], ["Bi", "2c", "1/3", "2/3", 0.25], ["Nb", "2d", "2/3", "1/3", 0.25], ["O", "12i", 0.0138, 0.3982, 0.6489]], "relaxed_in": "r²SCAN", "before_relaxation": {"source": "a calculated one from the Alexandria database", "space_group": "P-31c", "cell": {"a": 5.61, "c": 11.482}, "sites": [["Ba", "2b", 0, 0, 0], ["Bi", "2c", "1/3", "2/3", 0.25], ["Nb", "2d", "2/3", "1/3", 0.25], ["O", "12i", 0.0154, 0.3982, 0.6483]]}}, "values": {"formation_energy_eV_per_atom": -2.253, "energy_above_hull_meV_per_atom": 62, "cohesive_energy_eV_per_atom": 5.34, "band_gap_eV": 1.96, "gap_is_direct": false, "least_direct_gap_eV": 1.97, "density_g_per_cm3": 5.94, "volume_Å3_per_atom": 16.62, "magnetic_order": "none", "formation_energy_with_spin_orbit_eV_per_atom": -2.202, "band_gap_with_spin_orbit_eV": 1.98, "least_direct_gap_with_spin_orbit_eV": 1.98, "dimensions_of_bonding": 3, "is_polar": false, "nearest_neighbours_Å": {"Nb–O": 2.0, "Bi–O": 2.1, "Ba–O": 2.74}, "neighbours": {"Ba": "6 O at 2.74 Å [BaO₆ octahedron, angles 86 to 94°]", "Bi": "6 O at 2.10 Å [BiO₆ octahedron, angles 76 to 100°]", "Nb": "6 O at 2.00 Å [NbO₆ octahedron, angles 81 to 100°]", "O": "1 Nb at 2.00 Å, 1 Bi at 2.10 Å (Nb–O–Bi 102°) and 1 Ba at 2.74 Å"}, "shortest_distances_of_other_pairs_Å": {"Bi–Nb": 3.19}, "lowest_mixture_of_other_formulas": [{"formula": "Ba5Nb4O15", "space_group": "P-3m1", "share_of_atoms": 0.444, "formation_energy_eV_per_atom": -3.21, "structure_is_from": "the Materials Project"}, {"formula": "BiO2", "space_group": "C2/c", "share_of_atoms": 0.333, "formation_energy_eV_per_atom": -1.1, "structure_is_from": "the Materials Project"}, {"formula": "BaNb2O6", "space_group": "P2_1/c", "share_of_atoms": 0.167, "formation_energy_eV_per_atom": -3.121, "structure_is_from": "the Materials Project"}, {"formula": "O2", "space_group": "C2/m", "share_of_atoms": 0.056, "formation_energy_eV_per_atom": -0.028, "structure_is_from": "the Materials Project"}], "energy_above_that_mixture_meV_per_atom": 62}, "notes_on_the_results": {"notes": ["Through its 6 O, Ba shares corners with 6 Bi and 6 Nb. Through its 6 O, Bi shares edges with 3 Nb, and corners with 6 Ba. Through its 6 O, Nb shares edges with 3 Bi, and corners with 6 Ba.", "No moments survive from a start with parallel spins.", "The band gap is indirect, from a point near k = (0.34, 0.32, 0.5) to Γ. The least direct gap lies at Γ. Here k is in the reciprocal axes of the conventional cell."]}, "run_times": {"relaxation_and_ground_state": ["The learned potential PET-MAD, first guess at the structure, which DFT may not use (18 atoms): 16 s on 4 vCPUs (AMD EPYC).", "r²SCAN single point, 3 runs (18 atoms): from 9 s (32 k-points) to 20 s (196 k-points) on 4 vCPUs (AMD EPYC), summing to 43 s.", "r²SCAN relaxation (18 atoms, 32 k-points, 6 steps): 15 s on 4 vCPUs (AMD EPYC).", "r²SCAN single point with band energies, 2 runs (18 atoms, 32 k-points): 12 s (bands at 21 k-points) and 15 s (bands at 36 k-points) on 4 vCPUs (AMD EPYC).", "r²SCAN+SOC single point with band energies (18 atoms, 32 k-points, bands at 8 k-points): 12 s on 16 vCPUs (AMD EPYC).", "Together these used 9.9 vCPU-minutes."]}}